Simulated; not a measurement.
{"formula": "FeC6N2H4Br2", "space_group": "Pmc2_1", "property": "orbital make-up of the electronic states", "method": {"name": "r²SCAN+rVV10, with Löwdin's projections of the states", "program": "our DFT code", "known_error": "In our tests on 61 crystals, our DFT code and VASP agreed within 0.05 eV on a centre and 1 point on a share nine times in ten, but another choice of orbitals often changes a share by 10 to 60% of itself, and typically moves a centre by 0.1 eV, or by 0.3 for an early metal's d and 0.7 for a metal's p."}, "notes": ["Our DFT code projects the states on free atoms' orbitals, made orthogonal by Löwdin's method, and our own script averages over energy, so counts and shares are approximate.", "A shell's centre is the mean energy of the middle 80% of its filled states, over all its element's atoms, and its marks are the means around their 10% and 90% points. Its count includes its share of the bonds, so a formally empty shell has one too.", "What a shell has below the lowest energy that is counted, as in the 2s bands of N, O and F, is left out, so its count can be short.", "Energies are from the valence-band top, and states are counted down to −12 eV. A shell may have gaps between its marks, so its centre is a mean and needn't be a level. Weight in a distant band can pull a mark far out, and the centre too.", "The shares of the highest filled and the lowest empty state are means over any states that are degenerate with them. Those within 0.3 eV can differ, since a flatter band nearby can outweigh that state.", "The rest of the states lies in shells that aren't named, such as most elements' outer s, or in no orbital, as between the atoms. Most metals' empty p shells aren't projected on, so their neighbours' counts and shares take in part of that weight.", "These states are calculated without spin–orbit coupling, which would split Br 4p.", "The remaining notes are on the crystal's structure and ground state.", "Without a U, the gap in r²SCAN+rVV10 of a compound with moments on an open d shell can be several times too narrow.", "r²SCAN+rVV10 can choose the wrong magnetic order, or give one to a crystal that really has none."], "structure": {"cell": {"a": 3.69, "b": 7.181, "c": 16.145}, "sites": [["Fe", "2a", 0, 0.1024, 0], ["C", "2a", 0, 0.1438, 0.3351], ["C", "2a", 0, 0.1616, 0.1857], ["C", "2a", 0, 0.2525, 0.2621], ["C", "2a", 0, 0.4476, 0.2646], ["C", "2a", 0, 0.4412, 0.1161], ["C", "2a", 0, 0.4592, 0.6898], ["N", "2a", 0, 0.0512, 0.3936], ["N", "2a", 0, 0.2538, 0.1139], ["H", "2a", 0, 0.0113, 0.1821], ["H", "2a", 0, 0.3088, 0.6872], ["H", "2a", 0, 0.488, 0.5569], ["H", "2a", 0, 0.521, 0.3232], ["Br", "2b", 0.5, 0.1222, 0.5585], ["Br", "2b", 0.5, 0.322, 0.9398]], "relaxed_in": "r²SCAN+rVV10", "starting_structure": "a measured one from the Crystallography Open Database"}, "values": {"filled_shells": {"Fe 3d": {"electrons_per_atom": 6.2, "centre_eV": -3.32, "lower_mark_eV": -5.2, "upper_mark_eV": -0.4}, "C 2p": {"electrons_per_atom": 2.4, "centre_eV": -6.46, "lower_mark_eV": -9.9, "upper_mark_eV": -3.2}, "N 2p": {"electrons_per_atom": 3.4, "centre_eV": -6.0, "lower_mark_eV": -8.6, "upper_mark_eV": -3.5}, "H 1s": {"electrons_per_atom": 0.6, "centre_eV": -7.33, "lower_mark_eV": -9.8, "upper_mark_eV": -5.0}, "Br 4p": {"electrons_per_atom": 5.6, "centre_eV": -2.87, "lower_mark_eV": -4.6, "upper_mark_eV": -1.7}}, "shares_within_0.3_eV_of_the_valence_band_top_percent": {"Fe 3d": 79, "C 2p": 13, "Br 4p": 6, "N 2p": 1, "the rest": 1}, "shares_within_0.3_eV_of_the_conduction_band_bottom_percent": {"Fe 3d": 69, "C 2p": 19, "N 2p": 6, "Br 4p": 3, "the rest": 3}, "shares_of_the_highest_filled_state_percent": {"Fe 3d": 75, "C 2p": 15, "Br 4p": 8, "N 2p": 1, "the rest": 1}, "shares_of_the_lowest_empty_state_percent": {"C 2p": 71, "N 2p": 21, "Br 4p": 2, "Fe 3d": 2, "the rest": 3}}, "ground_state": {"method": "r²SCAN+rVV10", "program": "our DFT code", "energy_above_hull_meV_per_atom": 243, "magnetic_order": "antiferromagnetic"}, "run_times": {"this_property": ["Our DFT code, r²SCAN+rVV10 single point with density of states (60 atoms, 75 k-points, 324-point k-mesh for the density of states, spin-polarised): 8.6 min on 16 vCPUs (AMD EPYC)."]}}